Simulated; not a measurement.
{"property": "capture of carriers at a defect's level", "host": "bulk hexagonal BN", "formula": "BN", "space_group": "P6_3/mmc", "defect": "Be on a site of B", "symbol": "Be_B", "level": "(0/-1)", "series": ["Capture at the levels of Be_B in bulk hexagonal BN", "Capture at the (0/-1) level of Be_B in bulk hexagonal BN, alone and with a neighbouring defect", "Capture at the (0/-1) level of defects on a site of B in bulk hexagonal BN", "Capture at the (0/-1) level of Be on a cation's site, in several hosts"], "method": "Every value is calculated by DFT, and not measured, in our plane-wave PAW DFT code. Each is under its method's name: the screened hybrid HSE06; DD-r²SCAN, which is r²SCAN with a share of 1/ε∞ = 0.262 of unscreened exact exchange; the middle-range hybrid HISS; or plain r²SCAN, whose gap is too narrow. The cell has 168 sites, on the measured lattice (Wyckoff, Crystal Structures, volume 1, 1963), with one mean-value k-point and smooth cutoffs centred on 480 eV (HSE06 and HISS) and 510 eV (DD-r²SCAN and r²SCAN). Each charge's start came from a search of many sites, shapes and spins in r²SCAN and HSE06, on an earlier build. HSE06 relaxed those starts. To find two states that a downhill path joins, one charge's structure is then given the other charge and relaxed. Each method relaxed both states at those spins, and followed each along the line through the minima, with closed shells kept unpolarised. Lower electronic states were searched for at both minima's structures, and not at the other points. The points take a looser SCF tolerance than the default, which moved a test's energy by under 0.2 meV. Where the carrier leaves its orbital on the defect, the difference of the two curves is extended as a straight line. Levels have Kumagai and Oba's correction (Phys. Rev. B 89, 195205), and count from that method's own band edges. The ions beyond the cell are added, as a second vibration that a point charge displaces, to the relaxation energies, Huang–Rhys factors, light, barriers and cross-sections. Cross-sections follow Alkauskas, Yan and Van de Walle (Phys. Rev. B 90, 075202), on each method's anharmonic curves. All take HSE06's electron–phonon coupling with the bands within 26 meV of the edge, uncorrected for the cell's charge, and a point charge's Sommerfeld factor at HSE06's harmonic mean mass. That analysis is by our own code. There is no spin–orbit coupling, dispersion term, vibrational entropy or narrowing of the gap by vibrations.", "lab_check": {"result": "This kind missed most of the marks that were set before it was compared with measurements. Only its levels passed. The figures are HSE06's, mostly for Si, Ge and GaN, and no gate oxide or silicon nitride was checked.", "levels": "Passed in HSE06 and DD-r²SCAN, and missed in the other two. 55 of 57 were found, and missed by 0.13 eV on average (10% of the gap), and by up to 0.67. DD-r²SCAN's missed by 0.13, HISS's by 0.18 and r²SCAN's by 0.28. Differences within a host missed by 0.14 eV, which is 90% of their mean size, though those over 0.2 eV had the right sign in 93% of pairs. The only three in oxides (Ga₂O₃ and ZnO) were all about 0.4 eV too shallow (34 to 71% of their depth). HSE06's gaps of GaN and AlN are 8% too narrow, and the other hybrids' 5 to 16% too wide. Oxides' gaps may be further off.", "relaxation_energies": "Missed. 20 were too large by 0.17 eV on average (53% of the measured mean), as an offset and not a factor, and the other hybrids' were larger still. In GaN about 0.07 eV of that comes from how the measured ones are defined. Changes within a host were good to 28%, and those over 0.1 eV had the right sign in 96% of pairs. Ten phonon energies were 37% too low, largely as they leave out the ions beyond the cell.", "light": "Missed. All 16 energies were too low, by 0.45 eV on average (17%; DD-r²SCAN's missed by 12% and HISS's by 11%) and by up to 1.3 in ZnO, though changes over 0.2 eV within a host all had the right sign. Ten widths in GaN were within 11% on average, but their order was unreliable.", "cross_sections": "Missed badly. 30 of 44 got a value. The 16 that release under three times their relaxation energy were off by a median factor of 10, and by up to 10⁵. The other 14 were off by a median factor of about 6,000, and by up to 10¹⁰ or more, nearly all too low, as were all 7 at attractive centres.", "barriers": "Missed. The cross-sections' own had a value for only 11, which missed by 0.02 eV on average, or as much as their size. Of the 16 classical barriers on the curves, 8 were under 0.1 eV, and the rest were 0.12 to 2.3 eV. So a high barrier or a small cross-section here doesn't show that the real capture is slow."}, "known_error": "A random sample, of 69 levels of 25 defects, was repeated in HSE06 in a cell about twice as large, at one k-point. In gaps over 2 eV the levels moved by 0.3% of the gap on average, the relaxation energies by 1.5% of their mean and the barriers by 5% of theirs. In narrower gaps those were 1.3%, 7% and 27%, the last mostly in a few cases. Cross-sections typically moved under twofold, but at worst by over 10⁵ (in Ge). By the later, fuller set of those repeats, about one in nine distances between the minima, and one in seven Huang–Rhys factors, moved by 10% or more. Searching 26 crossings in all coordinates changed their barriers by about 20% of their mean, and lowered 5 by over 0.1 eV. In a small cell, VASP's HSE06 repeated 172 sums of the two relaxation energies to 0.3% of their mean in the wider gaps, and to 0.5% in the narrower. In one more it ended in another electronic state, and was 55% higher. A barrier that rests on an extended curve is rough. Searching 61 defects again, with three times the random moves, found a lower state at 7 of their 183 stable charges (4%).", "definitions": "Q is the mass-weighted distance along the straight line from the higher charge's minimum (x = 0) to the lower's (x = 1). A charge's relaxation energy is its energy at the other's structure above its own minimum. Its phonon energy is from the cell's curvature along Q about that minimum, and its Huang–Rhys factor counts the phonons in its relaxation. A barrier on the curves is the least classical energy at which the two states meet, with the carrier at its band's edge. Tunnelling or a crossing off the line can make a real activation energy far lower, and a repulsive centre's field adds to it. Marcus's is (released − λ)²/4λ, for the mean relaxation energy λ, where the two are within twofold. A capture is inverted if it releases more than the final charge's relaxation energy. Light's energies are vertical ones, between the level and that band's edge. They're given where they lie in the gap and both charges keep the carrier on the defect, and don't show that it glows. A width is at half height, for a Gaussian. It takes one vibration along the line for all those in the cell, and so is narrower than they would give wherever soft and stiff ones both take part. A cross-section is for direct capture by many phonons alone, into one final structure, and is the coefficient over √(3kT/m), with the density-of-states mass. It leaves out capture through excited or hydrogen-like states, other vibrations, Auger capture and light, so a real one can be far larger. The carrier is taken to be in its band, though many oxides trap holes by themselves. A host's atom between the sites, with an empty site beside it, has sometimes just swung aside by about 1 Å, with its bonds whole. A small v is a vacancy.", "band_gap_eV": {"HSE06": 5.54, "DD-r²SCAN": 6.74, "HISS": 6.26, "r²SCAN": 4.79}, "level_above_valence_band_eV": {"HSE06": 0.68, "DD-r²SCAN": 1.25, "HISS": 1.03, "r²SCAN": 0.45}, "distance_between_the_minima_u½Å": {"HSE06": 0.35, "DD-r²SCAN": 0.43, "HISS": 0.47, "r²SCAN": 0.81}, "longest_move_of_an_atom_Å": {"HSE06": 0.05, "DD-r²SCAN": 0.06, "HISS": 0.07, "r²SCAN": 0.03}, "part_of_each_relaxation_energy_from_ions_beyond_the_cell_eV": 0.12, "states": [{"charge": 0, "net_spin_μB": 1, "structure_in_HSE06": "One Be lies on a 3-fold site of B, with 3 N at 1.53 to 1.59 Å.", "relaxation_is_a_rough_one_from_an_extended_curve_in": "HSE06", "relaxation_energy_eV": {"HSE06": 0.28, "DD-r²SCAN": 0.42, "HISS": 0.48, "r²SCAN": 0.16}, "phonon_energy_meV": {"HSE06": 108, "DD-r²SCAN": 119, "HISS": 119, "r²SCAN": 23}, "Huang_Rhys_factor": {"HSE06": 2.1, "DD-r²SCAN": 3.1, "HISS": 3.7, "r²SCAN": 2.2}}, {"charge": -1, "net_spin_μB": 0, "structure_in_HSE06": "One Be lies on a 3-fold site of B, with 3 N at 1.55 Å.", "relaxation_energy_eV": {"HSE06": 0.37, "DD-r²SCAN": 0.51, "HISS": 0.57, "r²SCAN": 0.17}, "phonon_energy_meV": {"HSE06": 134, "DD-r²SCAN": 137, "HISS": 134, "r²SCAN": 27}, "Huang_Rhys_factor": {"HSE06": 2.5, "DD-r²SCAN": 3.5, "HISS": 4.0, "r²SCAN": 2.7}}], "electron_capture": {"reaction": "Be_B(0) + e⁻ → Be_B(-1)", "centre": "neutral", "energy_released_eV": {"HSE06": 4.86, "DD-r²SCAN": 5.49, "HISS": 5.23, "r²SCAN": 4.34}, "barrier_rests_on_an_extended_curve_in": "r²SCAN", "barrier_on_the_curves_eV": {"HSE06": "over 2.5", "DD-r²SCAN": "over 2.5", "HISS": "over 2.5", "r²SCAN": "over 2.5"}, "Marcus's_barrier_eV": {"HSE06": "over 2.5", "DD-r²SCAN": "over 2.5", "HISS": "over 2.5", "r²SCAN": "over 2.5"}, "emitted_light_eV": {"HSE06": 4.49, "DD-r²SCAN": 4.97, "HISS": 4.66, "r²SCAN": 4.17}, "its_width_at_0_K_eV": {"HSE06": 0.58, "DD-r²SCAN": 0.66, "HISS": 0.68, "r²SCAN": 0.37}, "absorbed_light_that_frees_the_carrier_eV": {"DD-r²SCAN": 5.91, "HISS": 5.71, "r²SCAN": 4.5}, "doubts_on_the_cross_section": "In HSE06 the capture releases over three times its relaxation energy, where one vibration gives far too little, and other routes usually take over.", "direct_multiphonon_cross_section_at_300_K_cm²": {"HSE06": "under 1e-24", "DD-r²SCAN": "under 1e-24", "HISS": "under 1e-24", "r²SCAN": "under 1e-24"}, "in_HSE06": {"coupling_eV_per_u½Å": 0.034, "coupling_taken_at": "Be_B(0)", "Sommerfeld_factor_at_300_K": 1.0}}, "hole_capture": {"reaction": "Be_B(-1) + h⁺ → Be_B(0)", "centre": "attractive", "energy_released_eV": {"HSE06": 0.68, "DD-r²SCAN": 1.25, "HISS": 1.03, "r²SCAN": 0.45}, "barrier_rests_on_an_extended_curve_in": "HSE06, DD-r²SCAN, HISS and r²SCAN", "Marcus's_barrier_eV": {"HSE06": 0.1, "DD-r²SCAN": 0.33, "HISS": 0.12, "r²SCAN": 0.12}, "emitted_light_eV": {"DD-r²SCAN": 0.83, "HISS": 0.55, "r²SCAN": 0.29}, "its_width_at_0_K_eV": {"DD-r²SCAN": 0.52}, "absorbed_light_that_frees_the_carrier_eV": {"HSE06": 1.06, "DD-r²SCAN": 1.77, "HISS": 1.6, "r²SCAN": 0.62}, "doubts_on_the_cross_section": "A value over 1.8e-14 cm² passes what s-wave scattering allows at 300 K, so it only shows that the capture is very fast.", "direct_multiphonon_cross_section_at_300_K_cm²": {"HSE06": 2.8e-13, "DD-r²SCAN": 3e-14, "HISS": 2.5e-13, "r²SCAN": 2.9e-12}, "its_range_among_the_hybrids_in_decades": 1.0, "in_HSE06": {"coupling_eV_per_u½Å": 0.21, "coupling_taken_at": "Be_B(0)", "Sommerfeld_factor_at_300_K": 37.0, "coefficient_at_300_K_cm³_per_s": 2.1e-06, "cross_section_cm²": {"150 K": 5.5e-13, "450 K": 1.9e-13}, "its_activation_energy_near_300_K_eV": -0.03}}, "agreement_between_methods": {"the_level_lies": {"in the gap's lower half": "HSE06, DD-r²SCAN, HISS and r²SCAN"}, "the_lower_barrier_on_the_curves_is": {"the hole's": "HSE06, DD-r²SCAN, HISS and r²SCAN"}, "the_electron's_capture_is": {"inverted": "HSE06, DD-r²SCAN, HISS and r²SCAN"}, "the_hole's_capture_is": {"inverted": "HSE06, DD-r²SCAN, HISS and r²SCAN"}, "range_of_λ_among_the_hybrids_as_percent_of_its_mean": 45}, "atoms_in_HSE06": {"orbital_that_takes_the_carrier": "By Löwdin's projections at x = 0.5 and one k-point, which can make like atoms differ, it has 40% on N3 (mostly p), 6% on N4 (mostly p) and 6% on N5 (mostly p), and 12% on the half of the atoms that is furthest from the defect.", "bonds_and_near_distances_that_change_most_Å_from_0_to_-1": ["N3–B2 1.453 → 1.403", "B1–N3 1.453 → 1.403", "N3–Be1 1.591 → 1.550", "B2–N5 1.441 → 1.471", "B1–N4 1.441 → 1.471", "B2–N6 1.430 → 1.454"], "columns": "atom | place at x = 0, in Å from the defect's middle | move to x = 1, in Å | moments at x = 0 and 1, in μB | Bader charges likewise", "nearest_atoms": ["Be1 | 0.00 0.00 0.00 | 0.00 0.04 0.00 | 0.02 0.00 | 1.70 1.70", "N1 | -1.34 -0.74 0.00 | 0.00 0.01 0.00 | 0.01 0.00 | -2.32 -2.32", "N2 | 1.34 -0.74 0.00 | 0.00 0.01 0.00 | 0.01 0.00 | -2.32 -2.32", "N3 | 0.00 1.59 0.00 | 0.00 0.00 0.00 | 0.49 0.00 | -1.87 -2.32", "B1 | -1.29 2.26 0.00 | 0.04 -0.02 0.00 | 0.02 0.00 | 2.28 2.28", "B2 | 1.29 2.26 0.00 | -0.04 -0.02 0.00 | 0.02 0.00 | 2.28 2.28", "N4 | -2.51 1.49 0.00 | 0.00 0.00 0.00 | 0.06 0.00 | -2.24 -2.29", "N5 | 2.51 1.49 0.00 | 0.00 0.00 0.00 | 0.05 0.00 | -2.24 -2.29", "N6 | 1.27 3.69 0.00 | 0.00 0.01 0.00 | 0.03 0.00 | -2.27 -2.29"]}, "curves_in_HSE06": {"columns": "x | Q in u½Å | the cell's energy in eV above its own minimum, of Be_B(0) | of Be_B(-1). Brackets mark a point that the curve leaves out, as one charge's electrons are changing their state there or before it, and a dash one that wasn't obtained.", "points": ["-3.72 | -1.31 | 2.592 | 5.007", "-2.73 | -0.96 | 1.397 | 3.223", "-1.80 | -0.63 | 0.606 | 1.878", "-0.91 | -0.32 | 0.151 | 0.898", "0.00 | 0.00 | 0.000 | 0.254", "0.25 | 0.09 | 0.011 | 0.144", "0.50 | 0.18 | 0.042 | 0.065", "0.75 | 0.26 | 0.090 | 0.016", "1.00 | 0.35 | (0.139) | 0.000", "1.73 | 0.61 | (0.313) | 0.146", "2.48 | 0.87 | (0.801) | 0.612", "3.21 | 1.13 | (1.622) | 1.414", "3.96 | 1.39 | (2.840) | 2.617"]}, "host_crystal": {"primitive_cell_Å": ["2.5040 0.0000 0.0000", "-1.2520 2.1685 0.0000", "0.0000 0.0000 6.6610"], "supercell_matrix": [[-2, 3, -1], [-2, 3, 1], [5, 3, -1]], "nearest_image_Å": 12.8, "means_over_directions_in_r²SCAN": {"optical_permittivity": 3.82, "static_permittivity": 5.16, "mean_longitudinal_optical_phonon_meV": 189}, "masses_of_one_band_and_valley_in_HSE06": {"electron": {"density_of_states": 1.2, "harmonic_mean": 0.63}, "hole": {"density_of_states": 2.4, "harmonic_mean": 1.3}}}, "run_times": ["HSE06 relaxation and search for lower electronic states in our DFT code, 3 runs (168 atoms): 17 to 18 s each on one H100.", "HSE06 in our DFT code: both charges' relaxations, the points of both curves, and the searches for lower electronic states (168 atoms): 129 s on one H100.", "HSE06 relaxation of the perfect supercell, and band edges in the primitive cell, in our DFT code (168 atoms): 11 s on one H200.", "HSE06 electron–phonon couplings with the band edges in our DFT code (168 atoms): 148 s on one H100.", "DD-r²SCAN in our DFT code: both charges' relaxations, the points of both curves, and the searches for lower electronic states (168 atoms): 206 s on one H100.", "DD-r²SCAN relaxation of the perfect supercell, and band edges in the primitive cell, in our DFT code (168 atoms): 18 s on one H200.", "HISS in our DFT code: both charges' relaxations, the points of both curves, and the searches for lower electronic states (168 atoms): 224 s on one H100.", "HISS relaxation of the perfect supercell, and band edges in the primitive cell, in our DFT code (168 atoms): 29 s on one H100.", "r²SCAN in our DFT code: both charges' relaxations, the points of both curves, and the searches for lower electronic states (168 atoms): 441 s on 32 vCPUs (AMD EPYC 9755).", "r²SCAN relaxation of the perfect supercell, and band edges in the primitive cell, in our DFT code (168 atoms): 11 s on 32 vCPUs (AMD EPYC)."]}